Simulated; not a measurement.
{"formula": "Zr2AgZn", "space_group": "P4/mmm", "property": "optical response and colour of a metal", "method": {"name": "r²SCAN", "program": "dft", "known_error": "In our tests on 21 metals, its reflectance near 633 nm missed the measured one by 4 percentage points in the median, but by 19 to 28 in copper, TiN and AuAl₂, and in an earlier test by 38 in VN."}, "notes": ["The spectrum is that of independent particles, without local fields or spin–orbit coupling. The free electrons' damping isn't calculated, but taken as 0.1 eV. The transitions between bands are smeared by 0.1 eV, and their lifetimes, which would smooth peaks and dips, are left out.", "A reflectance is a flat surface's at normal incidence, and the colour is that of its mirror reflection in daylight. They and ε are means over polarisations. The film is free-standing and has that mean ε, and the sunlight is AM1.5G. The sphere is far smaller than the wavelength, and a value for a range is a mean over photon energy.", "r²SCAN puts the filled d bands of Ag too high, so any transitions from them begin too low, in a true metal by some tenths of an eV.", "The lowest plasmon is taken as the first energy at which ε₁ rises through zero with an ε₂ under 2, or under 5 if that zero is sharp. The strongest peak of energy loss can lie far higher. Over 8 eV ε₁ often grazes zero, so the plasmon can be many eV wide, and another zero could have counted. Its energy hasn't been tested against measurement."], "values": {"unscreened_plasma_energy_of_free_electrons_eV": 4.85, "least_unscreened_plasma_energy_over_polarisations_eV": 4.08, "polarisation_of_plasmon_and_onset": "across c", "lowest_plasmon_eV": 13.51, "interband_onset_eV": null, "reflectance_percent": {"450 nm": 53, "550 nm": 52, "633 nm": 55, "650 nm": 57}, "permittivity_at_633_nm": {"ε1": -4.2, "ε2": 15}, "interband_ε2": {"0.5 eV": 44, "0.75 eV": 34, "1 eV": 37, "1.25 eV": 33, "1.5 eV": 23, "2 eV": 14, "3 eV": 10, "5 eV": 7.2}, "plasmonic_quality_−ε1/ε2_at_633_nm": 0.28, "colour_CIELAB": {"L*": 77, "a*": 2, "b*": 0, "C*": 2}, "sunlight_absorbed_by_an_opaque_piece_percent": 39, "daylight_through_a_10_nm_film_percent": 30, "width_of_hyperbolic_range_eV": 0.0, "absorption_of_a_small_sphere_in_water_um2_per_um3": {"400 to 700 nm": 20, "700 to 1350 nm": 5.2}, "mean_interband_ε2_from_800_to_2500_nm": 33}, "structure": {"cell": {"a": 3.107, "c": 7.899}, "sites": [["Zr", "2g", 0, 0, 0.2638], ["Ag", "1c", 0.5, 0.5, 0], ["Zn", "1d", 0.5, 0.5, 0.5]], "relaxed_in": "r²SCAN", "starting_structure": "a calculated one from the Alexandria database"}, "ground_state": {"method": "r²SCAN", "program": "dft", "energy_above_hull_meV_per_atom": 83, "magnetic_order": "none"}, "notes_on_the_results": {"notes": ["The free electrons' plasma energy is 4.85 eV (5.2 across c and 4.1 along c). The plasmon is given for light polarised across c, where the crystal conducts best. That polarisation's ε₁ first rises through zero at 2.43 eV, but with an ε₂ of 15 that is too damped to count as a plasmon. The lowest zero that is sharp, or has little loss, is the plasmon at 13.51 eV.", "Up to 8 eV, the mean ε₂ of the transitions between bands has a local peak of 7.7 at 7.3 eV. For light polarised across c, the ε₂ of the transitions between bands is already over 1 at 0.3 eV, the lowest energy that is looked at, so no onset is given. A clear window, in which it stays under 1 just above the plasmon, is looked for only where the plasmon lies under 5 eV.", "The absorption of a small sphere of it in water has no strong, clear peak between 0.5 and 5 eV, but rises to 55 μm² per μm³ by 5 eV. The sphere's plasmon needs ε₁ near −3.5 and a small ε₂.", "From 5.99 eV to 7.50 eV, ε₁ is negative for one polarisation and positive for another, and that is the widest of several such stretches. But to count as hyperbolic it has to be larger in size than ε₂ in both, and no such range is 0.05 eV wide. Within that stretch it comes nearest at 7.19 eV, where ε is −1.6 + 7.7i across c and 1.5 + 7.5i along c."]}, "run_times": {"this_property": ["r²SCAN single point with independent-particle optics (4 atoms, 768 k-points, 192-point k-mesh for the optics, 62 bands, k·p interpolation between the k-points): 24 s on 4 vCPUs (AMD EPYC)."]}}